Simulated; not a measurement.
{"material": "amorphous Fe₇₁Ni₁₆B₁₃", "nominal_atomic_percent": {"B": 13.0, "Fe": 71.0, "Ni": 16.0}, "how_its_cells_were_made": "The learned potential PET-OMat-S 1.0 cooled 4 melts of about 100 atoms (starting temperature 2600 to 2800 K) at 70 to 77 K/ps, with its pressure corrected to DFT's, to 45% of their starting temperature, and then to 300 K in a few ps. VASP, in r²SCAN at one k-point, with collinear spin from a ferromagnetic start, then relaxed each glass's atoms and volume at 0 K. So fast a quench leaves more disorder than a real glass has, and the composition may really crystallise or unmix.", "cell": "Number 4 of 4. One cell's values scatter about the glass's.", "atoms_in_the_cell": {"B": 14, "Fe": 73, "Ni": 16}, "structure": {"method": "A learned potential's quench, relaxed in r²SCAN by VASP.", "cubic_cell_side_angstrom": 10.398, "positions_angstrom": {"B": [[5.88, 2.87, 7.21], [5.55, 9.42, 5.94], [9.69, 8.51, 3.28], [6.45, 0.57, 2.28], [2.81, 1.06, 6.69], [1.7, 4.37, 6.91], [4.93, 8.61, 4.41], [7.78, 2.39, 9.98], [5.07, 3.73, 0.43], [1.3, 7.95, 8.63], [4.71, 6.67, 8.03], [4.11, 3.47, 3.68], [4.5, 9.09, 0.84], [8.75, 5.02, 4.48]], "Fe": [[2.6, 4.19, 8.8], [5.28, 5.44, 9.77], [2.07, 0.81, 2.74], [7.06, 8.67, 4.52], [6.9, 4.4, 3.48], [4.28, 6.99, 1.28], [5.52, 6.73, 3.49], [0.7, 4.99, 1.24], [0.11, 9.19, 9.94], [6.71, 1.42, 8.51], [4.34, 0.41, 1.85], [8.4, 9.66, 2.03], [9.55, 7.38, 1.26], [5.59, 2.66, 5.14], [0.59, 6.87, 3.07], [8.14, 6.89, 3.23], [3.63, 2.33, 0.72], [6.8, 6.44, 1.21], [8.9, 4.85, 2.14], [3.39, 9.65, 5.61], [6.03, 1.87, 0.44], [4.52, 0.26, 9.53], [7.24, 4.01, 8.73], [1.88, 7.22, 1.11], [5.29, 0.24, 4.18], [7.57, 1.06, 3.99], [4.86, 0.86, 6.92], [6.97, 9.43, 8.34], [8.03, 8.15, 6.62], [4.91, 4.69, 2.17], [0.9, 2.39, 4.41], [3.03, 6.58, 9.23], [10.17, 4.16, 6.0], [2.73, 7.83, 7.11], [1.85, 10.03, 8.01], [6.47, 10.03, 0.41], [10.37, 0.83, 1.02], [9.45, 3.26, 0.08], [0.37, 8.47, 6.7], [8.66, 5.5, 7.29], [0.81, 6.18, 7.5], [8.56, 0.48, 9.92], [3.06, 4.85, 0.63], [1.44, 2.87, 0.16], [0.18, 4.15, 8.64], [7.2, 0.37, 6.22], [5.28, 7.34, 6.15], [1.19, 8.75, 4.38], [0.42, 4.66, 3.71], [8.96, 2.44, 8.0], [3.34, 8.78, 2.77], [7.13, 6.04, 5.39], [4.79, 3.0, 8.94], [9.39, 10.31, 7.61], [9.32, 1.61, 5.76], [8.14, 1.96, 1.77], [5.95, 8.77, 2.36], [1.08, 0.31, 5.69], [6.89, 6.79, 8.35], [3.7, 3.13, 6.79], [1.14, 2.33, 7.0], [10.01, 0.58, 3.4], [2.85, 8.76, 9.95], [3.29, 1.75, 4.69], [9.21, 9.6, 5.08], [4.63, 8.91, 7.83], [5.4, 7.96, 9.83], [2.46, 4.11, 4.96], [9.57, 6.95, 5.13], [3.35, 7.24, 4.67], [4.8, 4.98, 4.91], [7.63, 3.54, 6.08], [8.72, 5.64, 10.02]], "Ni": [[0.4, 1.28, 9.12], [2.16, 0.41, 0.3], [0.81, 9.18, 1.98], [7.86, 8.2, 10.3], [5.66, 4.92, 7.17], [2.8, 1.72, 8.73], [0.09, 2.77, 2.2], [1.43, 6.24, 5.32], [9.34, 7.66, 8.49], [5.58, 2.37, 2.76], [7.05, 4.05, 0.82], [0.57, 6.45, 9.78], [2.44, 3.36, 2.59], [8.92, 3.06, 3.95], [2.76, 5.74, 2.97], [3.35, 5.6, 6.81]]}}, "density": {"method": "The volume that VASP's r²SCAN gave after the learned potential's quench.", "known_error": "Against 31 measured amorphous metals it was 3% high on average, and its root-mean-square error in a change was 9%.", "g_per_cm3": 7.63}}